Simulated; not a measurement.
{"formula": "Nb4Fe2N", "space_group": "Fd-3m", "property": "electric field gradients and quadrupole couplings", "method": {"name": "r²SCAN", "program": "dft", "known_error": "In our tests on 74 crystals, none a known magnet or with a U, 83 quadrupole couplings lay typically 10% from the measured ones, but small ones can be far off, and in four salts with nearly degenerate d orbitals Fe's Mössbauer splittings were mostly 1.6 to 3 times too large."}, "notes": ["The gradients are for atoms at rest. Vzz is the tensor's principal value of largest size. A coupling is the size of eQVzz/h, for the isotope's tabulated quadrupole moment Q (Stone, IAEA, INDC(NDS)-0833, 2021). A site's number counts its element's sites in the structure's order.", "The gradients are those of the magnetic state, whose order, uneven filling of the orbitals or slight distortion can give a site a gradient or an asymmetry that the structure's symmetry forbids. Where it makes a site's atoms differ, the largest is given. An NQR line leaves out the hyperfine field of that order, which would split it.", "The remaining notes are on the crystal's structure and ground state.", "r²SCAN can give a metal moments that are too large, or that the real one lacks, and can choose the wrong order."], "caution": "Some of these results are doubtful; see the notes after them.", "structure": {"origin_choice": 2, "cell": {"a": 11.687}, "sites": [["Nb", "16c", 0, 0, 0], ["Nb", "48f", 0.4403, 0.125, 0.125], ["Fe", "32e", 0.2065, 0.2065, 0.2065], ["N", "16d", 0.5, 0.5, 0.5]], "relaxed_in": "r²SCAN", "starting_structure": "a calculated one from the Materials Project"}, "values": {"sites": {"Nb1": {"Vzz_1e21_V_per_m2": 3.45, "asymmetry": 0.0, "Vzz_axis": "along ⟨111⟩", "isotope": "93Nb", "quadrupole_coupling_size_MHz": 26.7, "highest_NQR_line_MHz": 4.45}, "Nb2": {"Vzz_1e21_V_per_m2": 1.41, "asymmetry": 0.26, "Vzz_axis": "along ⟨100⟩", "isotope": "93Nb", "quadrupole_coupling_size_MHz": 10.9, "highest_NQR_line_MHz": 1.81}, "Fe": {"Vzz_1e21_V_per_m2": -2.17, "asymmetry": 0.0}, "N": {"Vzz_1e21_V_per_m2": 0.27, "asymmetry": 0.0, "isotope": "14N", "quadrupole_coupling_size_MHz": 0.136, "highest_NQR_line_MHz": 0.102}}}, "ground_state": {"method": "r²SCAN", "program": "dft", "energy_above_hull_meV_per_atom": 0, "magnetic_order": "ferromagnetic"}, "notes_on_the_results": {"notes": ["By Löwdin's projections, Nb1's d orbitals hold 4.55 electrons, and dxy + dx²−y² − (dxz + dyz)/2 − dz² is −0.17, with z along the axis of Vzz; Nb2's d orbitals hold 4.21 electrons, and dxy + dx²−y² − (dxz + dyz)/2 − dz² is −0.09, with z along the axis of Vzz. These counts move charge from anions to cations, so they compare only between sites with like neighbours, and to about 0.03 electron. A positive imbalance makes Vzz more positive, but uneven p orbitals, which aren't counted, often outweigh it.", "At Fe and N, a coarser mesh of k-points may change the gradient by up to a quarter, or by 0.04 × 10²¹ V/m² where it is small."]}, "run_times": {"this_property": ["r²SCAN single point with electric field gradients, 2 runs (28 atoms, spin-polarised): 29 s (5×5×5 k-mesh) and 61 s (7×7×7 k-mesh) on 16 vCPUs (AMD EPYC).", "r²SCAN single point (28 atoms, 6×6×6 k-mesh, spin-polarised): 67 s on 16 vCPUs (AMD EPYC).", "Together these used 42 vCPU-minutes."]}}